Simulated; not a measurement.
{"series": "B on La's site in different crystals", "what_changes": "the host, in order of its band gap", "about": "These values are gathered from the members' own records, and the series may have further members that aren't given here. A pair of members is compared in the methods that have both. The methods disagree on it if two put it in opposite orders, each by more than any stated margin, and it's otherwise too close to tell if one is within that margin. Signs are counted likewise. A percentage is null where the mean size is within the margin. Agreement between methods doesn't show that they're right.", "quantities": [{"quantity": "the donor level, at which it stops being positive, in eV below the conduction-band bottom", "methods_and_checks": ["Each member is one guest atom in a supercell at one k-point, corrected for the cell's size, and usually by a larger cell in r²SCAN, which in narrow gaps has four. With VASP its structures were searched for in PBEsol and relaxed in r²SCAN, with rVV10 where that is named. The hybrids HSE06 and DD-RSH-CAM, in our DFT code, start mainly from those and from each other's, and r²SCAN's levels are set against HSE06's band edges, so the three aren't independent. Spin–orbit coupling is left out. Where an element has several sites, members may be on different ones. A value that isn't settled is left out, and the members' own records have further doubts. On 104 measured levels r²SCAN was 14% of the gap off on average, which passed our mark. It missed on 3d metals on a site and in Ge. On 105 measured levels HSE06 was 13% of the gap off on average, which passed our mark. It missed on 3d metals on a site, on interstitials and in Ge. On 98 measured levels DD-RSH-CAM was 16% of the gap off on average, which passed our mark. It missed on 3d metals on a site, on interstitials, in Ge, on single acceptors, on interstitial hydrogen and on 3d metals. The tests of the method as it's run here weren't blind: the calculation, and our rules for which values count, were refined after results on those cases had been seen, though nothing was fitted to them. In earlier blind tests against measurement, all three passed our mark on hydrogen and missed it on single donors, and r²SCAN passed it on 3d metals and missed it on single acceptors. A level in the gap is never negative, so the tally of signs says nothing here."], "members": [{"member": "La2O3 (Ia-3)", "note": "It rests on a trapped carrier's orbital in r²SCAN. It isn't settled in HSE06.", "r²SCAN": 3.96, "DD-RSH-CAM": 4.18}, {"member": "La2O3 (P-3m1)", "note": "It is (+2/0) in each method.", "r²SCAN": 4.08, "HSE06": 3.96, "DD-RSH-CAM": 4.22}, {"member": "LaAlO3 (R-3c)", "note": "It rests on a trapped carrier's orbital in r²SCAN. It has no larger supercell.", "r²SCAN": 4.62, "HSE06": 5.01, "DD-RSH-CAM": 5.07}], "agreement": {"margin": 0.05, "all methods": {"on_each_member's_sign": {"agree": 3, "disagree": 0}, "on_each_pair's_order": {"agree": 2, "disagree": 0, "too_close_to_tell": 1}}, "DD-RSH-CAM against r²SCAN": {"on_each_member's_sign": {"agree": 3, "disagree": 0}, "on_each_pair's_order": {"agree": 2, "disagree": 0, "too_close_to_tell": 1}, "mean_difference": 0.27, "mean_absolute_difference_as_percent_of_the_mean_size": 6.4, "mean_absolute_difference_in_changes_between_members_as_percent_of_their_mean_size": 47.0}, "HSE06 against r²SCAN": {"on_each_member's_sign": {"agree": 2, "disagree": 0}, "on_each_pair's_order": {"agree": 1, "disagree": 0}, "mean_difference": 0.135, "mean_absolute_difference_as_percent_of_the_mean_size": 5.9, "mean_absolute_difference_in_changes_between_members_as_percent_of_their_mean_size": 94.4}}}, {"quantity": "the acceptor level, at which it turns negative, in eV above the valence-band top", "methods_and_checks": ["Each member is one guest atom in a supercell at one k-point, corrected for the cell's size, and usually by a larger cell in r²SCAN, which in narrow gaps has four. With VASP its structures were searched for in PBEsol and relaxed in r²SCAN, with rVV10 where that is named. The hybrids HSE06 and DD-RSH-CAM, in our DFT code, start mainly from those and from each other's, and r²SCAN's levels are set against HSE06's band edges, so the three aren't independent. Spin–orbit coupling is left out. Where an element has several sites, members may be on different ones. A value that isn't settled is left out, and the members' own records have further doubts. On 104 measured levels r²SCAN was 14% of the gap off on average, which passed our mark. It missed on 3d metals on a site and in Ge. On 105 measured levels HSE06 was 13% of the gap off on average, which passed our mark. It missed on 3d metals on a site, on interstitials and in Ge. On 98 measured levels DD-RSH-CAM was 16% of the gap off on average, which passed our mark. It missed on 3d metals on a site, on interstitials, in Ge, on single acceptors, on interstitial hydrogen and on 3d metals. The tests of the method as it's run here weren't blind: the calculation, and our rules for which values count, were refined after results on those cases had been seen, though nothing was fitted to them. In earlier blind tests against measurement, all three passed our mark on hydrogen and missed it on single donors, and r²SCAN passed it on 3d metals and missed it on single acceptors. A level in the gap is never negative, so the tally of signs says nothing here."], "members": [{"member": "La2O3 (Ia-3)", "r²SCAN": 4.41, "HSE06": 4.5, "DD-RSH-CAM": 5.38}, {"member": "La2O3 (P-3m1)", "r²SCAN": 4.68, "HSE06": 4.73, "DD-RSH-CAM": 5.42}, {"member": "LaAlO3 (R-3c)", "note": "It is (0/−2) in each method. It has no larger supercell.", "r²SCAN": 4.89, "HSE06": 5.06, "DD-RSH-CAM": 5.84}], "agreement": {"margin": 0.05, "all methods": {"on_each_member's_sign": {"agree": 3, "disagree": 0}, "on_each_pair's_order": {"agree": 2, "disagree": 0, "too_close_to_tell": 1}}, "HSE06 against r²SCAN": {"on_each_member's_sign": {"agree": 3, "disagree": 0}, "on_each_pair's_order": {"agree": 3, "disagree": 0}, "mean_difference": 0.103, "mean_absolute_difference_as_percent_of_the_mean_size": 2.2, "mean_absolute_difference_in_changes_between_members_as_percent_of_their_mean_size": 25.0}, "DD-RSH-CAM against r²SCAN": {"on_each_member's_sign": {"agree": 3, "disagree": 0}, "on_each_pair's_order": {"agree": 2, "disagree": 0, "too_close_to_tell": 1}, "mean_difference": 0.887, "mean_absolute_difference_as_percent_of_the_mean_size": 19.0, "mean_absolute_difference_in_changes_between_members_as_percent_of_their_mean_size": 47.9}}}, {"quantity": "formation energy from the elements at 0 K, with the Fermi level in mid-gap, in eV", "methods_and_checks": ["The guest comes from its element at 0 K, and any atom that it replaces returns to its own, so no compound limits their chemical potentials. The Fermi level is in the middle of HSE06's gap, and each method has its own lowest charge there. The elements have r²SCAN's structures and magnetic orders in each method, but for weak moments and moves worth under 0.05 eV, and any change that r²SCAN found in a larger supercell is added in each. Unless it's noted otherwise, the r²SCAN and rev-vdW-DF2 values are VASP's, shifted by our DFT code's difference from it on single points in r²SCAN. The HSE06 value comes from the same code and supercells as its levels, with no dispersion forces. The rev-vdW-DF2 value comes from single points in VASP on r²SCAN's structures and spins, at each charge within 0.5 eV of the lowest in r²SCAN. HSE06's and rev-vdW-DF2's formation energies haven't been checked against measurements."], "members": [{"member": "La2O3 (Ia-3)", "note": "HSE06's value rests on elemental La, and a hybrid is poorly suited to a metal with partly filled d bands.", "r²SCAN": 4.42, "HSE06": 4.09, "rev-vdW-DF2": 4.38}, {"member": "La2O3 (P-3m1)", "note": "HSE06's value rests on elemental La, and a hybrid is poorly suited to a metal with partly filled d bands.", "r²SCAN": 4.07, "HSE06": 3.66, "rev-vdW-DF2": 4.06}, {"member": "LaAlO3 (R-3c)", "note": "HSE06's value rests on elemental La, and a hybrid is poorly suited to a metal with partly filled d bands. It has no larger supercell.", "r²SCAN": 6.2, "HSE06": 5.75, "rev-vdW-DF2": 6.03}], "agreement": {"margin": 0.1, "all methods": {"on_each_member's_sign": {"agree": 3, "disagree": 0}, "on_each_pair's_order": {"agree": 3, "disagree": 0}}, "HSE06 against r²SCAN": {"on_each_member's_sign": {"agree": 3, "disagree": 0}, "on_each_pair's_order": {"agree": 3, "disagree": 0}, "mean_difference": -0.397, "mean_absolute_difference_as_percent_of_the_mean_size": 8.1, "mean_absolute_difference_in_changes_between_members_as_percent_of_their_mean_size": 5.6}, "rev-vdW-DF2 against r²SCAN": {"on_each_member's_sign": {"agree": 3, "disagree": 0}, "on_each_pair's_order": {"agree": 3, "disagree": 0}, "mean_difference": -0.0733, "mean_absolute_difference_as_percent_of_the_mean_size": 1.5, "mean_absolute_difference_in_changes_between_members_as_percent_of_their_mean_size": 7.5}}}]}